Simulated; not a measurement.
{"formula": "TeO3", "space_group": "R-3c", "property": "point defect", "of": {"defect": "Cl on O's site"}, "method": {"name": "HSE06 supercell at one k-point, with the atoms held where r²SCAN left them after a search in PBEsol, and corrected for its size", "program": "VASP 6.6.1, with our DFT code for the band gap and the permittivities, and pydefect 0.10.1 for the correction", "known_error": "Twenty donors' levels were 0.13 eV from measured ones on average, but the eight deeper than 0.1 eV were 0.3 off and the worst 1.2."}, "notes": ["Charges from +1 to −1 were calculated, in a supercell of 64 atoms whose images lie 9.9 Å apart. There, at one mean-value k-point, away from Γ, VASP relaxed seven defect structures with PBEsol, and then, with r²SCAN, the best at each charge that the defect held. A relaxation stops, often at its first step in the second functional, once it is predicted to gain under 4 meV more in the first or 8 meV in the second, and that gain is counted. One that runs out of steps may have up to 50 meV left. The size correction (after Kumagai and Oba) uses a static permittivity of 11.6 to 14.7 by axis.", "A DX centre isn't ruled out, since the search has missed that deep state of charge −1 in other such donors. Only the nearest neighbours are listed, so longer bonds may be left out.", "The remaining notes are on the crystal's structure and ground state.", "The gap in r²SCAN is typically 20 to 30% too narrow, by our tests."], "caution": "Some of these results are doubtful; see the notes after them.", "structure": {"cell": {"a": 4.945, "c": 13.079}, "sites": [["Te", "6b", 0, 0, 0], ["O", "18e", 0.3644, 0, 0.25]], "relaxed_in": "r²SCAN", "starting_structure": "a measured one from the Crystallography Open Database"}, "values": {"host_band_gap_eV": 2.93, "stable_charges": [1, 0], "transition_levels": [{"charges": "+1/0", "above_valence_band_eV": 2.89, "below_conduction_band_eV": 0.04, "kind": "shallow donor"}]}, "ground_state": {"method": "r²SCAN", "program": "our DFT code", "energy_above_hull_meV_per_atom": 0, "magnetic_order": "none"}, "notes_on_the_results": {"notes": ["VASP then ran HSE06 on two of the defect's structures and on the perfect cell, with the atoms held. Those are the states that were stable in r²SCAN or might become so, and the hybrid hasn't tested any other charge. The valence-band top is the perfect cell's highest level, moved by r²SCAN's step from its k-point to the true top, and the gap of 2.9 eV is HSE06's by our DFT code. These values leave out spin–orbit coupling, which hardly changes the ground state's gap.", "As the Fermi level rises through the gap, the defect's charge goes from +1 to 0. (+1/0) is shallow: no deeper state of its electron was found, and a hydrogen-like model with a calculated band mass of 0.53 free-electron masses binds it by roughly 0.045 eV. No negative state was found to be stable in the gap.", "Counting from the valence-band top, the study from r²SCAN's energies, in the same gap, has (+1/0) shallow, about 0.045 eV from the conduction-band bottom by a hydrogen-like model.", "At a charge of +1, it has 2 Te at 2.35 Å and 8 O at 2.68 to 2.81 Å, where O had 2 Te at 1.92 Å and 6 O at 2.69 to 2.84 Å, and lies 0.5 Å off the site.", "In HSE06 some of the charge is in a band at a charge of 0, so that state is left out.", "These further numbers aren't settled. A state at a charge of 0 isn't counted, since some of the charge is in a band. If it is counted, then by HSE06's own states, at +1 and 0, (+1/0) lies 0.14 eV inside the conduction band. The energy of so spread an electron depends on the cell. At its one k-point, the perfect crystal's lowest empty level lies 0.47 eV above the conduction-band bottom, and the electron gains up to 0.18 eV by exchange with itself.", "A shallow level's depth isn't the hybrid's own, since the model takes its mass and permittivity from the study in r²SCAN. HSE06 often makes so wide a gap too narrow, by a few tenths of an eV or, in the widest, by over 2 eV, so levels may lie further from one edge or both than is given, and one just inside the true gap may be missed."]}, "run_times": {"this_property": ["Our DFT code, r²SCAN single point (8 atoms, 100 k-points): 5 s on 4 vCPUs (AMD EPYC).", "Our DFT code, HSE06 single point with band energies (8 atoms, 100 k-points, bands at 2 k-points): 22 s on 16 vCPUs (AMD EPYC).", "Our DFT code, r²SCAN single point with band energies (8 atoms, 6×6×6 k-mesh, bands at 4 k-points): 5 s on 4 vCPUs (AMD EPYC).", "Our DFT code, r²SCAN DFPT Γ-point phonons, permittivity and Born charges with their ground state (8 atoms, 196 k-points, 196-point k-mesh for the density and further k-points of its own for the field's response): 22 s on 16 vCPUs (AMD EPYC).", "pydefect, finite-size charge corrections, 7 runs: 2 to 3 s each on 4 vCPUs (AMD EPYC), summing to 15 s.", "Its runs, timed or not, include those on the perfect crystal, and the semilocal search for the defect's structures."]}}